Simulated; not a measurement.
{"material": "amorphous Hf₅₁Y₂₈Al₂₁ oxynitride with 47% N", "nominal_atomic_percent": {"Al": 8.67, "Hf": 21.07, "N": 27.59, "O": 31.11, "Y": 11.57}, "how_its_cells_were_made": "The learned potential PET-MAD-S 1.6 cooled 6 melts of about 100 atoms (starting temperature 4400 to 4500 K) at 98 to 99 K/ps, with its pressure corrected to DFT's, to 45% of their starting temperature, and then to 300 K in a few ps. VASP, in r²SCAN+rVV10 without spin, then relaxed each glass's atoms and volume at 0 K. Springs kept the hot anions from pairing. So fast a quench leaves more disorder than a real glass has, and the composition may really crystallise or unmix.", "cell": "Number 4 of 6. One cell's values scatter about the glass's.", "atoms_in_the_cell": {"Al": 9, "Hf": 22, "N": 28, "O": 32, "Y": 11}, "structure": {"method": "A learned potential's quench, last relaxed in r²SCAN+rVV10 by our DFT code.", "cubic_cell_side_angstrom": 11.071, "positions_angstrom": {"Al": [[1.06, 2.55, 7.17], [1.2, 8.8, 0.28], [9.32, 10.47, 2.47], [0.75, 5.12, 7.96], [10.02, 8.21, 8.18], [9.13, 4.92, 4.03], [1.94, 5.77, 0.08], [2.22, 2.86, 0.24], [5.39, 0.13, 6.79]], "Hf": [[8.61, 0.31, 7.48], [9.11, 3.13, 9.1], [1.69, 7.74, 8.76], [3.17, 5.12, 5.94], [3.65, 8.72, 6.5], [7.68, 1.55, 1.42], [10.09, 3.91, 1.04], [5.41, 3.62, 4.39], [10.5, 2.09, 4.35], [0.91, 7.23, 5.47], [6.11, 6.71, 5.39], [3.47, 0.12, 8.91], [3.5, 3.08, 8.74], [10.41, 7.12, 2.4], [4.8, 4.16, 1.17], [7.37, 1.07, 4.56], [6.29, 3.26, 7.44], [2.07, 4.13, 3.09], [1.02, 9.86, 3.16], [10.09, 6.52, 10.47], [3.07, 0.38, 1.15], [6.86, 8.63, 7.95]], "N": [[1.0, 1.62, 5.54], [5.15, 8.15, 1.85], [7.85, 4.41, 8.02], [10.96, 6.76, 7.32], [3.34, 3.48, 4.57], [2.5, 7.54, 10.67], [3.14, 10.53, 2.94], [1.52, 9.16, 5.14], [7.02, 10.62, 6.11], [8.58, 7.41, 8.96], [4.74, 1.63, 7.71], [8.98, 7.44, 0.93], [9.0, 2.29, 0.09], [2.42, 9.54, 8.08], [5.45, 4.96, 2.89], [11.04, 8.56, 9.77], [7.53, 10.82, 2.95], [10.04, 9.03, 3.29], [2.52, 6.96, 6.89], [1.92, 1.31, 8.23], [2.9, 2.48, 1.89], [1.18, 8.13, 2.07], [0.24, 5.68, 0.96], [2.18, 4.06, 7.4], [1.31, 10.62, 0.68], [1.99, 5.89, 4.32], [5.22, 4.89, 6.04], [9.1, 4.79, 10.38]], "O": [[8.97, 5.13, 2.34], [8.4, 2.35, 3.1], [6.01, 2.53, 1.07], [0.97, 5.77, 9.54], [6.97, 7.96, 3.93], [7.86, 10.17, 8.88], [5.32, 7.6, 7.09], [0.51, 2.78, 0.0], [7.64, 5.43, 4.79], [4.42, 7.83, 4.69], [5.05, 9.95, 8.02], [7.77, 7.52, 6.42], [10.14, 6.47, 4.43], [10.72, 3.7, 7.86], [4.17, 10.58, 5.63], [6.31, 8.0, 9.79], [5.4, 1.47, 4.04], [2.95, 5.38, 1.66], [0.17, 3.42, 2.89], [5.17, 4.17, 8.9], [9.81, 3.83, 5.2], [9.05, 10.77, 0.73], [10.69, 0.5, 2.98], [5.82, 5.61, 0.32], [4.16, 10.49, 10.78], [7.64, 1.87, 8.25], [2.93, 4.29, 10.54], [10.18, 1.06, 8.52], [9.24, 0.88, 5.52], [6.92, 2.78, 5.59], [3.29, 1.77, 10.36], [9.86, 9.56, 7.01]], "Y": [[8.58, 9.03, 4.95], [10.74, 0.74, 10.68], [3.19, 1.18, 4.45], [8.16, 9.03, 10.76], [7.04, 5.72, 9.61], [9.04, 5.57, 6.67], [5.42, 9.65, 3.45], [0.83, 10.75, 6.89], [3.23, 7.27, 2.83], [4.54, 8.37, 10.89], [6.88, 6.57, 2.11]]}}, "density": {"method": "The volume that VASP's r²SCAN+rVV10 gave after the learned potential's quench.", "known_error": "It was 4% from the measured density (root mean square) in 45 oxide glasses and dense films.", "g_per_cm3": 7.4}, "thermal_conductivity": {"method": "Calculated by the harmonic theory of Allen and Feldman, in r²SCAN+rVV10 without spin, by our plane-wave PAW DFT code. That relaxed the cell's atoms again at its volume, to 0.003 eV/Å, and found its force constants by perturbation theory, at 500 eV and Γ. They were interpolated to 4×4×4 wavevectors, with the long-ranged forces of the Born charges. A mode's diffusivity sums its couplings to the others by the heat flux, and we gave that sum's delta function a Gaussian's standard deviation of 1.1 meV, which is four spacings of the lower half of the modes. The modes have Bose–Einstein statistics, and the structure is frozen at every temperature. Anharmonicity, the long free paths of sound waves, any electrons' heat and a film's interfaces are left out.", "known_error": "It usually reads low, and it failed its check on films. For about 55 bulk oxide glasses at room temperature, it gave a median 0.8 of the measured value, and 0.65 to 1.1 for eight in ten. About a quarter of those were measured as diffusivities, which we multiplied by our own heat capacities. For 19 oxide and nitride films the median was 0.8 too, but that range was 0.5 to 1.6, and it predicted the changes between one laboratory's films no better than assuming none. In–Zn and In–Ga–Zn oxides read 0.45 to 0.75, and no oxide of Hf or Zr could be checked. Other temperatures are nearly unchecked, and the cold values can be much lower still, as Si₃N₄'s was at 100 K.", "at_300_k_w_per_m_k": 0.773, "along_x_y_and_z_at_300_k_w_per_m_k": [0.738, 0.796, 0.784], "by_temperature_w_per_m_k": {"100 K": 0.38, "150 K": 0.522, "200 K": 0.632, "250 K": 0.713, "300 K": 0.773, "400 K": 0.848, "500 K": 0.89, "600 K": 0.915}}, "dielectric_response": {"method": "Perturbation theory in r²SCAN+rVV10 by our DFT code, on a shifted 2×2×2 mesh, with the ions' part from the harmonic modes at Γ. One soft mode can dominate that part in a cell.", "known_error": "These weren't themselves checked against measurements. In 356 oxide cells both constants were a median 2% above those of a method in VASP, whose static constant erred by about 25% against measured oxides. That one was 1.6 to 1.8 times too high for five of nine films with much La or Zr, and only 0.4 to 0.6 of the four highest measured constants, those of Nb₂O₅, SrTa₂O₆, LaLuO₃ and a bismuth borate.", "electronic_dielectric_constant": 5.2, "static_dielectric_constant": 20.7, "mean_born_charges_e": {"Al": 2.75, "Hf": 4.59, "N": -3.07, "O": -2.54, "Y": 3.79}}, "run_times": ["r²SCAN+rVV10 relaxation, perturbation theory with a field and Allen–Feldman sums in our DFT code (102 atoms): 845 s on 16 vCPUs (AMD EPYC)."]}